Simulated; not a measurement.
{"formula": "Sr6IrBi2", "space_group": "P-62m", "property": "plasma frequency and Fermi velocity", "method": {"name": "r²SCAN+rVV10", "program": "The DFT code and BoltzTraP2 26.3.1", "known_error": "In our tests on 28 metals, its plasma frequencies missed the measured ones by 13% in the median and were mostly too high, most of all in the magnets Fe and FeSn, at 1.7 and 2.6 times the measured."}, "notes": ["BoltzTraP2 interpolated the bands from 216 irreducible k-points. The sums over the Fermi surface are at 300 K, without spin–orbit coupling. The plasma frequency is Drude's, unscreened. All electrons are taken to have one mean free path λ, which isn't calculated. Correlations that make electrons heavier are left out.", "These are the figures of the magnetic order that is given, and can change much with that order.", "The remaining notes are on the crystal's structure and ground state.", "r²SCAN+rVV10 can give a metal moments that are too large, or that the real one lacks, and can choose the wrong order."], "caution": "Some of these results are doubtful; see the notes after them.", "values": {"plasma_frequency_eV": 0.53, "rms_fermi_velocity_1e5_m_per_s": 1.34, "resistivity_times_mean_free_path_1e-16_ohm_m2": 269, "lowest_plasma_frequency_eV": 0.44, "highest_plasma_frequency_eV": 0.68, "resistivity_times_mean_free_path_along_best_axis_1e-16_ohm_m2": 186, "resistivity_times_mean_free_path_along_worst_axis_1e-16_ohm_m2": 347}, "structure": {"cell": {"a": 8.756, "c": 4.783}, "sites": [["Sr", "3f", 0.3982, 0, 0], ["Sr", "3g", 0.7609, 0, 0.5], ["Ir", "1a", 0, 0, 0], ["Bi", "2d", "1/3", "2/3", 0.5]], "relaxed_in": "r²SCAN+rVV10", "starting_structure": "a calculated one from the Alexandria database"}, "ground_state": {"method": "r²SCAN+rVV10", "program": "dft", "energy_above_hull_meV_per_atom": 66, "magnetic_order": "antiferromagnetic"}, "notes_on_the_results": {"notes": ["The plasma frequency is 0.44 eV in the ab plane and 0.68 along c, with a root mean square of 0.53. On their own k-mesh, these sums have 0.21 states per eV and atom at the Fermi level.", "The resistivity times λ is 347 × 10⁻¹⁶ Ω m² in the ab plane and 186 along c, with a harmonic mean of 269.", "In this method it has few carriers, whose number rests on a slight overlap of the bands, so these figures are only rough.", "The remaining notes are on the crystal's structure and ground state.", "The ground state leaves out spin–orbit coupling, which is strong on Ir, and can change or remove the moments, and with them the order and any gap."]}, "run_times": {"this_property": ["r²SCAN+rVV10 single point with band energies, 7 runs (18 atoms, 6×6×6 k-mesh, spin-polarised): from 54 s (bands at 18 k-points) to 5.5 min (bands at 216 k-points) on 16 vCPUs, summing to 23 min.", "BoltzTraP2, band interpolation and Boltzmann transport, 4 runs (18 atoms): from 2 s (10 bands, 18 irreducible k-points) to 3 s (10 bands, 216 irreducible k-points) on 4 vCPUs (AMD EPYC), summing to 10 s.", "Together these used 6.2 vCPU-hours."]}}